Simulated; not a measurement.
{"material": "amorphous As₃₂Ge₁₈S₅₀", "family": "infrared chalcogenide glasses", "design": {"base": "S", "second": "Ge", "second_percent": 18, "third": "As", "third_percent": 32, "fourth": null, "fourth_percent": 0}, "nominal_atomic_percent": {"As": 32.0, "Ge": 18.0, "S": 50.0}, "method": "One cell of this glass, which learned potentials quenched from the melt and DFT then relaxed. One cell's values scatter about the glass's. The melts were cooled under a load, which was chosen to bring six trial glasses near their measured densities. So fast a quench leaves more disorder than a real glass has, and the composition may really crystallise or unmix. VASP then calculated the cells in r²SCAN+rVV10 at one k-point, without spin. A cell counts as relaxed if no force is over 0.15 eV/Å. A learned potential proposes how the ions follow a strain or a field, and directions in which it slides are pinned. That can leave one cell's modulus a fifth too high. The moduli are Voigt's averages, an upper bound. Neighbours are counted within 0.4 Å of the sum of their covalent radii but not across four-membered rings, and their means are over the atoms. The mean bond length averages each kind of bond's median. The formation energy is from the elements' crystals and molecules, whose runs had their own cutoff and k-meshes, with no correction. The electrons' responses are plain r²SCAN's. The spectrum is of independent electrons on a finer mesh, with the empty bands raised by HSE06's shift. Tauc's line is fitted where α is 100,000 to 400,000 per cm. The index is at 1550 nm, from that spectrum alone. The index leaves out the defects' absorption, below the Tauc gap or under 0.25 eV in r²SCAN. A nearly gapless cell's index can be a fifth from the others'.", "check_against_measurements": {"summary": "Against measurements on chalcogenide films and glasses, this method's mean error, and its root-mean-square error in a change, were: density 3% low and 4% (32 cases, and 1 with no value); Young's modulus 14% low and 20% (32 cases); index 7% high and 11% (18 cases); dielectric constant κ 4% high and 24% (8 cases, and 2 with no value); Tauc gap 22% low and 29% (27 cases). Over amorphous materials of all sorts, they were 1% high and 2% for 50 bond lengths, and 1% high and 13% for 53 coordination numbers. Between like materials the Tauc gap did no better than predicting no change. There were too few cases to judge dielectric constant κ. No formation energy or thermal conductivity was compared.", "properties": {"density": {"bar": "met", "least_change_taken_as_resolved": "10%"}, "Young's modulus": {"bar": "missed, with an error in a change of 20%, against a bar of 13% and 44% for predicting no change", "least_change_taken_as_resolved": "22%"}, "refractive index": {"bar": "missed, with an error in a change of 11%, against a bar of 3.5% and 22% for predicting no change", "least_change_taken_as_resolved": "13%"}, "mean bond length": {"bar": "missed, with an error in a change of 2.7% among films, against a bar of 2% and 22% for predicting no change", "least_change_taken_as_resolved": "4%"}, "mean coordination number": {"bar": "missed, with an error in a change of 13% (15% among films), against a bar of 10% and 69% for predicting no change", "least_change_taken_as_resolved": "17%"}}, "failed": {"Tauc gap, between like materials": "an error in a change of 29%, against a bar of 9% and 24% for predicting no change"}}, "atoms_in_the_cell": {"As": 32, "Ge": 18, "S": 50}, "density_g_per_cm3": 3.267, "youngs_modulus_gpa": 18.45, "mean_coordination": 2.68, "mean_bond_length_angstrom": 2.312, "formation_energy_ev_per_atom": -0.139, "refractive_index": 2.49, "tauc_gap_ev": 1.833, "bulk_modulus_gpa": 12.903, "shear_modulus_gpa": 7.312, "electronic_dielectric_constant": 5.834, "hse06_gap_between_levels_at_gamma_ev": 1.576, "failures": [], "structure_from_the_learned_potential": {"cubic_cell_side_angstrom": 13.819, "positions_angstrom": {"As": [[11.706, 7.32, 8.908], [9.216, 2.099, 6.786], [13.406, 2.688, 13.099], [3.816, 13.103, 11.697], [8.055, 13.803, 6.019], [10.646, 7.277, 1.097], [2.788, 10.908, 6.112], [1.546, 4.929, 13.681], [8.196, 12.549, 1.838], [10.81, 6.909, 6.647], [1.485, 13.25, 3.406], [13.574, 12.183, 4.829], [2.026, 0.466, 12.976], [0.697, 0.542, 10.166], [8.309, 7.844, 4.126], [3.619, 12.258, 4.215], [8.345, 0.827, 3.251], [11.074, 6.285, 3.35], [2.677, 11.164, 9.372], [7.576, 5.667, 3.215], [4.455, 9.093, 5.82], [2.189, 11.055, 2.6], [13.029, 7.583, 4.178], [12.979, 5.876, 5.982], [1.06, 10.071, 4.612], [11.734, 9.035, 5.752], [0.762, 13.407, 6.701], [5.628, 4.066, 9.404], [13.28, 12.785, 8.704], [2.944, 13.663, 9.417], [4.304, 4.973, 11.446], [0.184, 7.126, 7.87]], "Ge": [[8.827, 11.263, 12.717], [2.896, 2.803, 6.087], [12.986, 7.468, 0.249], [7.333, 6.925, 10.771], [11.731, 10.548, 0.701], [12.849, 13.783, 0.349], [12.481, 5.253, 11.283], [4.061, 2.698, 0.228], [9.933, 12.374, 7.842], [13.488, 1.675, 5.964], [6.202, 10.19, 1.17], [10.844, 2.889, 3.644], [6.422, 4.099, 12.307], [5.715, 2.277, 5.368], [8.621, 9.84, 9.591], [0.593, 2.754, 8.996], [5.382, 9.033, 8.906], [4.909, 7.931, 2.692]], "S": [[10.546, 9.295, 2.113], [7.036, 6.452, 5.273], [6.962, 2.72, 10.654], [0.761, 6.385, 1.374], [9.679, 12.264, 5.62], [13.18, 7.31, 11.83], [13.709, 9.581, 0.538], [2.468, 3.645, 8.094], [12.682, 2.972, 7.606], [4.124, 0.932, 6.202], [3.946, 7.863, 7.676], [9.198, 8.126, 10.847], [0.782, 12.536, 13.538], [11.713, 4.255, 13.104], [11.847, 1.107, 4.552], [9.624, 2.111, 1.917], [3.441, 2.931, 11.88], [6.588, 9.367, 3.343], [2.942, 4.205, 1.439], [5.943, 12.329, 1.534], [3.445, 0.718, 0.968], [5.505, 8.243, 10.994], [1.16, 2.807, 4.722], [8.658, 13.293, 13.589], [13.459, 9.237, 7.229], [7.836, 5.781, 12.616], [11.323, 0.091, 8.607], [7.771, 11.522, 10.786], [13.493, 1.843, 1.385], [7.087, 5.755, 8.911], [4.331, 9.045, 0.835], [12.217, 4.416, 2.808], [11.015, 5.279, 9.647], [6.279, 1.751, 3.256], [7.96, 13.289, 8.262], [2.963, 11.013, 11.638], [3.386, 7.772, 4.287], [0.604, 4.437, 10.502], [4.436, 4.109, 5.148], [7.829, 9.489, 13.705], [7.086, 2.754, 7.085], [10.962, 10.669, 12.428], [9.488, 3.727, 5.175], [4.863, 11.193, 8.76], [7.375, 9.174, 7.881], [11.869, 0.902, 12.464], [10.558, 10.423, 8.702], [5.779, 6.073, 1.925], [11.73, 12.483, 1.79], [6.266, 2.97, 0.388]]}}, "structure_relaxed_by_dft": {"cubic_cell_side_angstrom": 13.922, "positions_angstrom": {"As": [[11.899, 7.427, 8.99], [9.266, 2.082, 6.718], [13.809, 2.957, 13.291], [3.836, 13.154, 11.767], [8.124, 13.824, 6.019], [10.785, 7.353, 1.089], [2.642, 11.03, 6.11], [1.546, 4.906, 13.811], [8.245, 12.578, 1.872], [10.764, 7.085, 6.809], [1.585, 13.51, 3.462], [13.708, 12.428, 4.812], [2.106, 0.436, 13.086], [0.598, 0.545, 10.332], [8.372, 7.829, 3.992], [3.651, 12.393, 4.285], [8.399, 0.758, 3.296], [11.13, 6.302, 3.324], [2.649, 11.243, 9.462], [7.506, 5.65, 3.185], [4.407, 9.29, 5.867], [2.249, 11.3, 2.57], [13.103, 7.5, 4.269], [12.787, 5.816, 6.071], [0.997, 10.244, 4.488], [11.889, 9.073, 5.793], [0.784, 13.579, 6.79], [5.678, 4.081, 9.511], [13.363, 12.935, 8.778], [2.877, 13.764, 9.51], [4.332, 5.017, 11.509], [0.172, 7.015, 7.827]], "Ge": [[8.963, 11.283, 12.832], [2.908, 2.809, 6.189], [13.14, 7.533, 0.262], [7.376, 7.026, 10.806], [11.874, 10.628, 0.765], [12.832, 0.002, 0.092], [12.627, 5.307, 11.382], [4.084, 2.729, 0.27], [10.041, 12.485, 7.905], [13.575, 1.73, 6.089], [6.253, 10.222, 1.183], [10.929, 2.884, 3.68], [6.442, 4.208, 12.418], [5.748, 2.292, 5.443], [8.721, 9.954, 9.63], [0.6, 2.761, 9.138], [5.447, 9.186, 8.934], [4.882, 8.009, 2.752]], "S": [[10.689, 9.351, 2.178], [7.161, 6.47, 5.26], [7.043, 2.797, 10.799], [0.666, 6.312, 1.451], [9.784, 12.327, 5.672], [13.427, 7.337, 11.96], [13.864, 9.641, 0.594], [2.524, 3.593, 8.231], [12.791, 3.03, 7.747], [4.173, 0.952, 6.303], [4.018, 7.989, 7.712], [9.29, 8.171, 10.812], [0.812, 12.686, 13.659], [11.903, 4.278, 13.193], [11.93, 1.139, 4.668], [9.737, 1.967, 1.975], [3.442, 2.974, 12.02], [6.61, 9.38, 3.38], [2.85, 4.083, 1.54], [5.989, 12.364, 1.577], [3.633, 0.662, 0.916], [5.592, 8.399, 11.029], [1.146, 2.889, 4.847], [8.772, 13.301, 13.75], [13.695, 9.172, 7.179], [7.83, 5.934, 12.697], [11.425, 0.152, 8.576], [7.941, 11.642, 10.875], [13.485, 1.845, 1.298], [7.1, 5.804, 8.978], [4.331, 9.135, 0.878], [12.23, 4.418, 2.738], [11.141, 5.404, 9.754], [6.387, 1.828, 3.328], [8.032, 13.376, 8.281], [2.955, 11.065, 11.711], [3.363, 7.928, 4.365], [0.654, 4.524, 10.566], [4.451, 4.116, 5.222], [7.895, 9.529, 13.824], [7.162, 2.774, 7.125], [11.06, 10.546, 12.596], [9.509, 3.754, 5.141], [4.847, 11.329, 8.795], [7.444, 9.342, 7.911], [11.771, 0.447, 12.254], [10.678, 10.525, 8.742], [5.636, 6.082, 2.006], [11.904, 12.597, 1.756], [6.285, 3.145, 0.446]]}}, "run_times": ["melt and quench on a learned NEP in LAMMPS, and an anneal on PET-MAD-S 1.6, 6 runs (100 atoms): 1,018 to 1,193 s each on 4 vCPUs (AMD EPYC).", "r²SCAN+rVV10 relaxation in VASP, 6 runs (100 atoms): 569 to 2,334 s each on 16 vCPUs (AMD EPYC).", "r²SCAN response to a field in VASP, with no result, 3 runs: 80 to 100 s each on 16 vCPUs (AMD EPYC, Intel Xeon).", "r²SCAN+rVV10 elastic constants in VASP, 6 runs (100 atoms): 814 to 1,775 s each on 16 vCPUs (AMD EPYC, Intel Xeon).", "HSE06 levels in VASP, 4 runs (100 atoms): 149 to 908 s each on 16 vCPUs (AMD EPYC, Intel Xeon).", "r²SCAN optical spectrum in VASP, 4 runs (100 atoms): 502 to 984 s each on 16 vCPUs (AMD EPYC, Intel Xeon).", "r²SCAN response to a field in VASP (100 atoms): 2,438 s on 16 vCPUs (AMD EPYC).", "r²SCAN+rVV10 force constants in VASP (100 atoms): 824 s on 16 vCPUs (AMD EPYC)."]}